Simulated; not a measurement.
{"material": "amorphous MgAl₂O₄", "defect": "W in place of Al", "method": "These results are calculated by density functional theory, in the hybrid HSE06 unless a key names another functional. The film is modelled by 6 periodic cells, with no surface, which were chosen from 8 for a low energy and a wide gap. First the learned potential PET-MAD-S 1.6 quenched them from the melt at about 60 K/ps, with springs to keep hot anions from pairing. r²SCAN then aged each by keeping whichever of over 100 local disturbances lowered it, and r²SCAN+rVV10 relaxed it to zero stress. Plain r²SCAN then relaxed its atoms once more. Each site is a random Al atom of a cell. The film only relaxes about the defect, and isn't melted or annealed with it, so an impurity that was there during growth may be bonded otherwise. Our plane-wave PAW DFT code relaxed each charge at fixed volume and spin, first in r²SCAN (500 eV) from distorted starts and from the neighbouring charges' structures, and then in HSE06 (450 eV) from the best of those, at the k-point (¼, ¼, ¼), with Γ too for the band edges. Spin–orbit coupling and zero-point motion are left out. Charged cells have Kumagai and Oba's correction, and vertical levels that of Gake et al., both in our own code, with the film's dielectric constants from perturbation theory in r²SCAN, at Γ in one to three of its cells.", "known_error": "In our tests, mostly on vacancies, H and main-group guests in oxides and nitrides, a site's thermodynamic level in HSE06 moved by 0.05 eV in VASP at the same structures (root mean square), by 0.2 in a cell four times as large, and by 0.2 with 60% more starts, which moved a mean of six sites by 0.1. Most hardly moved, and a few by 1 eV or more. Those starts moved HSE06's vertical levels by 0.4 eV, and formation energies in both HSE06 and r²SCAN by 0.2, apart from two sites in Si₃N₄. Where we compared them, HSE06's gaps of such cells lay from about 1.5 eV under measured ones (SiO₂ and AlN) to about 1 over (Nb₂O₅), so whether a level near an edge is in a real film's gap isn't settled.", "check_against_measurements": "In HSE06, eleven vertical levels in amorphous oxides were 0.9 eV from measured absorption, photoemission and detrapping energies (root mean square), which misses our bar of 0.6, though an absorption also has the attraction that these leave out. The error in a change was 1.2 eV, against 2.1 for predicting none. HSE06's thermodynamic levels in two silicate glasses failed against redox potentials in melts: under 80% of pairs were in order, and changes were worse than predicting none. A melt compensates each charge and these cells don't, and the errors follow the defect's charge, by about 1 eV for each unit.", "definitions": "A level is the Fermi level at which two relaxed charges are equal in energy, whatever barrier lies between them. A vertical level keeps the atoms of its first charge, and has no attraction between electron and hole. Each method's edges are its own highest filled and lowest empty levels of the same cell with nothing added. They can be tail states, and they and the film's own traps can lie on the miscoordinated atoms that a fast quench leaves. U is the level at which a charge gains an electron less that at which it loses one. It is given only at sites where every carrier is on or beside the defect, and the spin on the W changes in both steps with no bond between anions made or broken, so its mean needn't be the difference of the mean levels. A carrier counts as spread if under about half of it lies in a sphere of 15 atoms' volume. So small a cell can't hold a shallow, hydrogen-like state. A state with no unpaired electron is spin-restricted. Each method has its own state of each charge, which is the lowest that it found, except that one with a spread carrier has to be 0.7 eV lower to count, and one with a carrier trapped elsewhere 0.5 eV. Charges that weren't tried can be lower, as the film itself can trap further carriers. A bond is any contact within 0.45 Å of the covalent radii's sum that no third atom bridges at over 80°. Formation energies have the Fermi level at the method's own valence edge, and exchange atoms with bcc W and fcc Al. They leave out what the glass itself gained, where undoing the defect shows a gain. If the W held all the change, its formal valence would be the charge plus 3. An atom's spin or share is that in its Voronoi cell.", "charges_tried": ["+3", "+2", "+1", "0", "−1"], "site": "6 of 6", "place_angstrom": [3.44, 0.63, 5.79], "bonds_of_the_Al_that_was_there_in_r2scan": "O at 1.74, O at 1.76, O at 1.76, O at 1.84 Å", "the_host_cells_atoms_by_number_of_bonds_in_r2scan": {"Al": {"4": 23, "5": 6, "6": 1}, "Mg": {"4": 3, "5": 10, "6": 2}, "O": {"2": 1, "3": 36, "4": 23}}, "structure_before_relaxing_made_from_the_r2scan_host": {"lattice_angstrom": [[10.777, 0.455, 0.009], [0.46, 10.719, 0.26], [0.009, 0.255, 10.437]], "positions_angstrom": {"Al1": [5.58, 5.84, 9.17], "Al2": [3.42, 5.68, 2.55], "Al3": [3.19, 7.6, 10.4], "Al4": [10.91, 7.43, 4.45], "Al5": [8.45, 6.9, 9.33], "Al6": [9.54, 1.16, 0.2], "Al7": [2.92, 4.73, 9.94], "Al8": [7.82, 10.44, 2.09], "Al9": [1.06, 5.34, 6.93], "Al10": [5.1, 0.59, 8.4], "Al11": [5.46, 10.96, 3.28], "Al12": [1.21, 2.28, 7.05], "Al13": [6.69, 5.85, 2.71], "Al14": [5.14, 2.85, 4.36], "Al15": [1.05, 9.65, 5.52], "Al16": [4.01, 3.77, 7.15], "Al17": [10.53, 1.83, 4.26], "Al18": [8.96, 7.82, 1.98], "Al19": [1.14, 8.8, 1.33], "Al20": [8.56, 9.92, 9.48], "Al21": [2.88, 5.2, 4.97], "Al22": [10.39, 8.37, 7.39], "Al23": [2.62, 1.91, 9.52], "Al24": [9.21, 4.4, 7.42], "Al25": [1.63, 0.43, 1.91], "Al26": [6.62, 8.29, 3.85], "Al27": [11.25, 3.87, 10.9], "Al28": [7.09, 1.99, 6.51], "Al29": [5.28, 3.91, 1.31], "Mg30": [6.42, 8.4, 0.44], "Mg31": [6.76, 9.64, 7.0], "Mg32": [8.61, 10.13, 4.85], "Mg33": [3.24, 8.6, 4.04], "Mg34": [9.54, 4.7, 3.35], "Mg35": [6.44, 4.97, 5.8], "Mg36": [7.59, 2.41, 3.0], "Mg37": [1.14, 10.15, 9.04], "Mg38": [9.51, 1.0, 7.07], "Mg39": [8.37, 6.99, 5.31], "Mg40": [8.75, 4.52, 0.59], "Mg41": [4.3, 10.02, 1.06], "Mg42": [0.45, 5.89, 0.9], "Mg43": [6.89, 3.56, 8.7], "Mg44": [2.75, 2.63, 2.42], "O45": [10.46, 10.87, 4.7], "O46": [2.54, 9.39, 2.22], "O47": [1.3, 1.29, 8.51], "O48": [1.77, 8.66, 10.11], "O49": [1.33, 8.23, 4.53], "O50": [3.48, 6.61, 4.06], "O51": [3.31, 3.4, 8.81], "O52": [2.79, 4.26, 3.44], "O53": [5.02, 10.57, 7.17], "O54": [6.17, 4.46, 10.26], "O55": [7.74, 4.51, 2.29], "O56": [11.22, 9.96, 7.28], "O57": [10.61, 4.61, 1.73], "O58": [6.79, 0.56, 3.42], "O59": [9.0, 8.45, 8.53], "O60": [0.23, 3.79, 7.29], "O61": [2.77, 5.04, 6.8], "O62": [7.05, 7.43, 2.1], "O63": [9.5, 6.68, 3.57], "O64": [8.37, 9.09, 3.19], "O65": [1.2, 4.74, 10.0], "O66": [4.53, 8.32, 0.25], "O67": [2.71, 10.2, 5.5], "O68": [9.26, 2.89, 3.88], "O69": [8.2, 11.1, 6.63], "O70": [6.72, 2.97, 5.14], "O71": [2.91, 2.23, 6.52], "O72": [7.25, 8.64, 5.49], "O73": [3.59, 3.76, 0.94], "O74": [3.87, 0.73, 9.61], "O75": [3.85, 6.18, 9.47], "O76": [6.9, 10.19, 9.01], "O77": [8.41, 9.19, 0.7], "O78": [9.37, 0.44, 9.09], "O79": [1.0, 5.57, 5.15], "O80": [8.39, 5.31, 6.21], "O81": [0.62, 10.52, 1.11], "O82": [8.37, 2.8, 7.48], "O83": [9.88, 8.12, 5.76], "O84": [5.13, 9.24, 3.8], "O85": [0.14, 1.45, 6.0], "O86": [4.4, 1.28, 4.47], "O87": [6.14, 10.24, 1.61], "O88": [1.12, 1.51, 3.17], "O89": [9.79, 3.11, 10.33], "O90": [4.51, 4.16, 5.38], "O91": [5.55, 2.85, 2.65], "O92": [8.17, 1.18, 1.26], "O93": [6.62, 6.41, 4.37], "O94": [2.45, 6.37, 1.26], "O95": [9.14, 6.56, 0.51], "O96": [6.7, 7.16, 9.39], "O97": [1.72, 1.91, 0.62], "O98": [0.48, 6.57, 7.94], "O99": [3.46, 0.77, 2.1], "O100": [5.12, 5.5, 2.06], "O101": [5.79, 2.13, 7.78], "O102": [8.58, 5.16, 8.91], "O103": [5.59, 4.83, 7.69], "O104": [10.78, 8.09, 1.86], "W105": [3.44, 0.63, 5.79]}}, "gap_in_hse06_ev": 5.0, "gap_in_r2scan_ev": 3.91, "levels": [{"charges": "+3/+2", "above_valence_edge_in_hse06_ev": 2.04, "below_conduction_edge_in_hse06_ev": 2.97, "above_valence_edge_in_r2scan_ev": 1.3}, {"charges": "+2/+1", "above_valence_edge_in_hse06_ev": 2.83, "below_conduction_edge_in_hse06_ev": 2.18, "above_valence_edge_in_r2scan_ev": 2.11}, {"charges": "+1/0", "above_valence_edge_in_hse06_ev": 4.02, "below_conduction_edge_in_hse06_ev": 0.98, "above_valence_edge_in_r2scan_ev": 3.2}, {"charges": "0/−1", "above_valence_edge_in_hse06_ev": 4.59, "below_conduction_edge_in_hse06_ev": 0.41, "above_valence_edge_in_r2scan_ev": 3.73}], "vertical_levels": [{"from_charge": "+3", "to_charge": "+2", "above_valence_edge_in_hse06_ev": 3.41, "below_conduction_edge_in_hse06_ev": 1.6}, {"from_charge": "+2", "to_charge": "+3", "above_valence_edge_in_hse06_ev": 0.26, "below_conduction_edge_in_hse06_ev": 4.74}, {"from_charge": "+2", "to_charge": "+1", "above_valence_edge_in_hse06_ev": 4.58, "below_conduction_edge_in_hse06_ev": 0.43}, {"from_charge": "+1", "to_charge": "+2", "above_valence_edge_in_hse06_ev": 0.98, "below_conduction_edge_in_hse06_ev": 4.02}, {"from_charge": "+1", "to_charge": "0", "above_valence_edge_in_hse06_ev": 5.26, "below_conduction_edge_in_hse06_ev": -0.26, "notes_on_hse06": ["Here it lies within the conduction band."]}, {"from_charge": "0", "to_charge": "+1", "above_valence_edge_in_hse06_ev": 1.85, "below_conduction_edge_in_hse06_ev": 3.15}, {"from_charge": "0", "to_charge": "−1", "above_valence_edge_in_hse06_ev": 5.51, "below_conduction_edge_in_hse06_ev": -0.51, "notes_on_hse06": ["Here it lies within the conduction band."]}, {"from_charge": "−1", "to_charge": "0", "above_valence_edge_in_hse06_ev": 3.4, "below_conduction_edge_in_hse06_ev": 1.6}], "u_by_charge_in_hse06_ev": {"+2": 0.79, "+1": 1.2, "0": 0.57}, "states_in_hse06": [{"charge": "+3", "unpaired_electrons": 0, "lowest_of_the_charges_tried_at_fermi_levels": "below 2.04 eV", "formation_energy_in_r2scan_ev": 0.13, "correction_included_in_hse06_ev": 2.23, "bonds_of_the_added_W": "O at 1.76, O at 1.82, O at 1.82, O at 1.84, O at 2.13 Å", "other_minima": [{"uncorrected_energy_over_this_in_hse06_ev": 0.19, "unpaired_electrons": 0}], "unpaired_electrons_tried_in_either_method": [0], "starts": {"HSE06": 2, "r²SCAN": 7}, "largest_force_ev_per_angstrom": 0.031, "relaxed_positions_of_atoms_that_moved_over_0.15_angstrom": {"Al1": [5.72, 5.95, 9.28], "Al2": [3.52, 5.48, 2.48], "Al4": [10.96, 7.42, 4.14], "Al5": [8.72, 6.84, 9.2], "Al6": [9.55, 1.21, 0.37], "Al8": [7.81, 10.33, 2.23], "Al9": [0.86, 5.29, 6.82], "Al10": [5.22, 0.68, 8.49], "Al11": [5.58, 11.51, 3.02], "Al12": [1.13, 2.09, 6.98], "Al14": [4.83, 3.17, 4.28], "Al15": [0.76, 9.38, 5.5], "Al16": [4.05, 4.35, 7.38], "Al17": [10.48, 1.69, 4.28], "Al18": [8.93, 7.66, 1.96], "Al20": [8.65, 9.99, 9.69], "Al22": [10.24, 8.34, 7.32], "Al26": [6.45, 8.46, 4.33], "Al28": [7.01, 2.06, 6.37], "Mg31": [7.13, 9.44, 7.44], "Mg33": [3.21, 8.44, 3.88], "Mg34": [9.68, 4.58, 3.28], "Mg38": [9.36, 1.07, 7.2], "Mg39": [8.45, 7.03, 5.17], "Mg40": [8.4, 4.51, 0.47], "Mg42": [0.56, 5.86, 1.0], "Mg44": [2.25, 2.86, 2.42], "O45": [10.38, 10.75, 4.57], "O50": [3.47, 6.51, 3.93], "O52": [3.2, 4.01, 3.63], "O53": [5.12, 10.42, 7.26], "O56": [11.22, 9.8, 7.32], "O57": [11.26, 4.52, 2.02], "O59": [8.95, 8.62, 8.52], "O60": [0.23, 3.66, 7.12], "O61": [2.62, 5.31, 6.88], "O62": [7.23, 7.12, 1.7], "O64": [8.02, 8.89, 3.36], "O67": [2.57, 10.01, 5.66], "O70": [6.51, 3.09, 5.03], "O71": [2.8, 1.63, 6.34], "O72": [7.32, 8.6, 5.82], "O73": [3.56, 3.9, 1.05], "O76": [6.96, 10.28, 9.24], "O77": [8.54, 9.17, 0.87], "O82": [8.33, 2.85, 7.34], "O83": [10.0, 8.24, 5.58], "O84": [4.9, 9.44, 4.55], "O85": [0.05, 1.2, 6.03], "O87": [6.1, 10.24, 1.79], "O88": [1.13, 1.39, 3.27], "O89": [9.71, 3.2, 10.59], "O90": [4.43, 4.31, 5.64], "O91": [5.52, 2.63, 2.57], "O93": [6.56, 6.61, 4.33], "O95": [9.4, 6.44, 0.41], "O96": [6.91, 7.21, 9.31], "O98": [-0.21, 6.27, 7.8], "O100": [5.25, 5.3, 2.24], "O103": [5.67, 5.01, 7.76], "O104": [10.85, 8.04, 2.13], "W105": [3.62, 0.18, 5.59]}}, {"charge": "+2", "unpaired_electrons": 1, "carriers": "on or beside the defect", "lowest_of_the_charges_tried_at_fermi_levels": "above 2.04 eV and below 2.83 eV", "formation_energy_in_r2scan_ev": 1.43, "correction_included_in_hse06_ev": 1.11, "bonds_of_the_added_W": "O at 1.77, O at 1.85, O at 1.86, O at 1.86 Å", "atoms_with_most_spin": [{"atom": "W105", "spin": 0.71}], "other_minima": [{"uncorrected_energy_over_this_in_hse06_ev": 0.07, "unpaired_electrons": 1}], "unpaired_electrons_tried_in_either_method": [1], "starts": {"HSE06": 2, "r²SCAN": 10}, "largest_force_ev_per_angstrom": 0.023, "relaxed_positions_of_atoms_that_moved_over_0.15_angstrom": {"Al1": [5.67, 5.93, 9.28], "Al2": [3.52, 5.46, 2.43], "Al4": [11.02, 7.47, 4.14], "Al5": [8.6, 6.89, 9.29], "Al9": [0.93, 5.34, 6.78], "Al10": [5.21, 0.68, 8.46], "Al12": [1.04, 2.23, 7.0], "Al14": [4.9, 3.13, 4.24], "Al15": [0.81, 9.43, 5.52], "Al16": [4.07, 4.23, 7.3], "Al20": [8.63, 9.97, 9.61], "Al22": [10.25, 8.36, 7.31], "Al26": [6.56, 8.37, 4.11], "Al28": [7.02, 2.07, 6.36], "Mg31": [7.01, 9.54, 7.26], "Mg33": [3.29, 8.42, 3.77], "Mg34": [9.67, 4.6, 3.24], "Mg38": [9.37, 1.05, 7.16], "Mg39": [8.49, 7.03, 5.17], "Mg40": [8.44, 4.47, 0.44], "Mg44": [2.35, 2.78, 2.42], "O49": [1.5, 8.23, 4.49], "O50": [3.49, 6.49, 3.88], "O52": [3.23, 4.01, 3.6], "O53": [5.14, 10.48, 7.23], "O57": [11.25, 4.51, 2.02], "O61": [2.68, 5.23, 6.82], "O62": [7.2, 7.23, 1.79], "O64": [8.19, 8.93, 3.28], "O67": [2.49, 10.18, 5.9], "O70": [6.58, 3.09, 5.02], "O71": [2.67, 2.17, 6.28], "O72": [7.31, 8.61, 5.69], "O73": [3.55, 3.89, 1.03], "O76": [6.96, 10.29, 9.15], "O77": [8.57, 9.18, 0.81], "O79": [1.05, 5.57, 4.98], "O83": [10.03, 8.25, 5.57], "O84": [5.07, 9.34, 4.0], "O85": [-0.03, 1.35, 6.02], "O88": [1.14, 1.38, 3.27], "O89": [9.74, 3.19, 10.54], "O90": [4.52, 4.32, 5.57], "O95": [9.37, 6.46, 0.46], "O98": [0.02, 6.37, 7.8], "O100": [5.24, 5.39, 2.08], "O103": [5.64, 5.0, 7.75], "O104": [10.88, 8.05, 2.14]}}, {"charge": "+1", "unpaired_electrons": 2, "carriers": "on or beside the defect", "lowest_of_the_charges_tried_at_fermi_levels": "above 2.83 eV and below 4.02 eV", "formation_energy_in_r2scan_ev": 3.54, "correction_included_in_hse06_ev": 0.43, "bonds_of_the_added_W": "O at 1.83, O at 1.89, O at 1.92, O at 2.03 Å", "atoms_with_most_spin": [{"atom": "W105", "spin": 1.48}, {"atom": "O71", "spin": 0.12, "from_the_added_atom_angstrom": 2.0, "bonds": "Al at 1.81, Al at 2.00, W at 2.03 Å"}, {"atom": "O53", "spin": 0.1, "from_the_added_atom_angstrom": 1.9, "bonds": "Al at 1.80, W at 1.89, Mg at 2.04 Å"}, {"atom": "O86", "spin": 0.1, "from_the_added_atom_angstrom": 1.9, "bonds": "Al at 1.76, W at 1.92, Al at 1.98 Å"}], "unpaired_electrons_tried_in_either_method": [0, 2], "starts": {"HSE06": 1, "r²SCAN": 18}, "largest_force_ev_per_angstrom": 0.011, "relaxed_positions_of_atoms_that_moved_over_0.15_angstrom": {"Al15": [0.84, 9.43, 5.48], "Mg31": [6.9, 9.57, 7.11], "Mg33": [3.22, 8.51, 3.9], "O49": [1.3, 8.21, 4.34], "O53": [5.07, 10.45, 7.26], "O67": [2.59, 9.94, 5.59], "O71": [2.92, 2.37, 6.46], "W105": [3.35, 0.5, 5.81]}}, {"charge": "0", "unpaired_electrons": 3, "carriers": "on or beside the defect", "lowest_of_the_charges_tried_at_fermi_levels": "above 4.02 eV and below 4.59 eV", "formation_energy_in_r2scan_ev": 6.73, "bonds_of_the_added_W": "O at 1.88, O at 1.90, O at 2.00, O at 2.07, Mg at 3.11 Å", "atoms_with_most_spin": [{"atom": "W105", "spin": 1.91}, {"atom": "Mg37", "spin": 0.28, "from_the_added_atom_angstrom": 3.1, "bonds": "O at 1.97, O at 2.03, O at 2.03, W at 3.11 Å"}, {"atom": "O53", "spin": 0.16, "from_the_added_atom_angstrom": 1.9, "bonds": "Al at 1.79, W at 1.90, Mg at 1.98 Å"}, {"atom": "O67", "spin": 0.15, "from_the_added_atom_angstrom": 1.9, "bonds": "Al at 1.79, W at 1.88, Mg at 2.15 Å"}], "other_minima": [{"uncorrected_energy_over_this_in_hse06_ev": 0.11, "unpaired_electrons": 1}, {"uncorrected_energy_over_this_in_hse06_ev": 0.16, "unpaired_electrons": 1}], "unpaired_electrons_tried_in_either_method": [1, 3], "starts": {"HSE06": 5, "r²SCAN": 16}, "largest_force_ev_per_angstrom": 0.028, "relaxed_positions_of_atoms_that_moved_over_0.15_angstrom": {"Al15": [0.91, 9.5, 5.39], "Al19": [1.11, 8.87, 1.15], "Mg31": [6.94, 9.55, 7.1], "Mg33": [3.2, 8.54, 3.86], "Mg37": [1.88, 10.08, 8.54], "O48": [1.87, 8.73, 9.98], "O49": [1.26, 8.17, 4.33], "O53": [5.18, 10.46, 7.2], "O67": [2.61, 10.04, 5.27], "O71": [2.85, 2.39, 6.49], "O104": [10.77, 8.12, 1.65], "W105": [3.23, 0.48, 6.02]}}, {"charge": "−1", "unpaired_electrons": 2, "carriers": "on or beside the defect", "lowest_of_the_charges_tried_at_fermi_levels": "above 4.59 eV", "formation_energy_in_r2scan_ev": 10.46, "correction_included_in_hse06_ev": -0.03, "bonds_of_the_added_W": "O at 1.89, O at 1.90, O at 2.02, O at 2.21, Mg at 2.87 Å", "atoms_with_most_spin": [{"atom": "W105", "spin": 1.59}, {"atom": "O67", "spin": 0.11, "from_the_added_atom_angstrom": 1.9, "bonds": "Al at 1.78, W at 1.89, Mg at 2.11 Å"}, {"atom": "O53", "spin": 0.1, "from_the_added_atom_angstrom": 1.9, "bonds": "Al at 1.79, W at 1.90, Mg at 1.95 Å"}], "other_minima": [{"uncorrected_energy_over_this_in_hse06_ev": 0.04, "unpaired_electrons": 0}, {"uncorrected_energy_over_this_in_hse06_ev": 0.11, "unpaired_electrons": 0}, {"uncorrected_energy_over_this_in_hse06_ev": 0.18, "unpaired_electrons": 4}], "unpaired_electrons_tried_in_either_method": [0, 2, 4], "starts": {"HSE06": 4, "r²SCAN": 19}, "largest_force_ev_per_angstrom": 0.036, "relaxed_positions_of_atoms_that_moved_over_0.15_angstrom": {"Al15": [0.96, 9.54, 5.41], "Al19": [1.1, 8.88, 1.11], "Mg31": [6.97, 9.54, 7.1], "Mg33": [3.18, 8.54, 3.85], "Mg37": [2.05, 10.06, 8.42], "Mg38": [9.61, 0.95, 7.22], "O47": [1.19, 1.43, 8.61], "O48": [1.86, 8.73, 9.97], "O49": [1.26, 8.16, 4.39], "O53": [5.28, 10.52, 7.1], "O67": [2.64, 10.08, 5.17], "O71": [2.86, 2.37, 6.51], "O78": [9.18, 0.53, 9.12], "O101": [5.89, 2.02, 7.9], "O104": [10.76, 8.13, 1.64], "W105": [3.21, 0.44, 6.07]}}]}